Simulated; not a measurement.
{"formula": "NaCa2PuTe4", "space_group": "P2/m", "property": "relaxed structure and formation energy", "method": {"name": "r²SCAN+rVV10", "program": "dft", "known_error": "On compounds of Pa to Cm in our tests, with or without rVV10, it missed over 50 measured formation enthalpies by 0.07 to 0.08 eV per atom and 147 volumes by 2.2% on average."}, "notes": ["A learned potential took the relaxation's first steps, and DFT finished it. No distortion of lower symmetry was looked for, except any that an order of spins or orbitals brings, so the crystal may be unstable against one.", "The values with spin–orbit coupling rest on a further run, with no atom moved and the spins started along c. All the others leave it out. With Pa to Cm we haven't tested the coupling's effect on the formation energy against measurement, and it can differ much between functionals and between programs.", "The hull is built from a list of measured and predicted phases of these elements, in the same method. Most of those were relaxed by a learned potential and then loosely by DFT, which in a few left the potential's cell as it was.", "In our tests the cohesive energies of Th to Cm missed by up to 1 eV per atom.", "The density takes Pu's mass number as 244.", "A label such as Ca1 counts that element's sites, in the structure's order.", "The formation energy is relative to bcc Na, fcc Ca, distorted δ-Pu (not its usual form, antiferromagnetic in r²SCAN+rVV10, unlike the real metal) and trigonal Te.", "Our list of phases has no other structure of this formula, so none was compared.", "A partly filled 5f shell has several states in r²SCAN, and a calculation can end in one that is up to 0.1 eV per atom above the lowest, with another gap and another ranking of the magnetic orders.", "The moments on plutonium are the spins alone, without the orbital moment, which opposes the spin and is usually as large or larger. The real moments on plutonium, and their order, may be quite different, or they may vanish. With five 5f electrons plutonium's real moment is about 1 μB at most, and with six it is zero, so a larger spin here doesn't mean a larger real moment.", "Plutonium has no stable isotope, so this crystal is radioactive.", "Its gap is called direct or indirect in the zone of the magnetic cell, which is twice as large as the crystal's primitive cell and folds its bands.", "With moments on an open 5f shell, the gap in r²SCAN+rVV10 was typically one to two thirds of HSE06's in our tests, both without spin–orbit coupling, which may narrow them.", "r²SCAN+rVV10 can choose the wrong magnetic order, or give one to a crystal that really has none."], "structure": {"cell": {"a": 7.727, "b": 4.521, "c": 7.742, "beta": 109.03}, "sites": [["Na", "1a", 0, 0, 0], ["Ca", "1e", 0.5, 0.5, 0], ["Ca", "1g", 0.5, 0, 0.5], ["Pu", "1f", 0, 0.5, 0.5], ["Te", "2m", 0.2474, 0, 0.7473], ["Te", "2n", 0.2518, 0.5, 0.2559]], "relaxed_in": "r²SCAN+rVV10", "before_relaxation": {"source": "a calculated one from the Alexandria database", "space_group": "P2/m", "cell": {"a": 7.772, "b": 4.528, "c": 7.813, "beta": 108.95}, "sites": [["Na", "1a", 0, 0, 0], ["Ca", "1e", 0.5, 0.5, 0], ["Ca", "1g", 0.5, 0, 0.5], ["Pu", "1f", 0, 0.5, 0.5], ["Te", "2m", 0.2454, 0, 0.7444], ["Te", "2n", 0.2518, 0.5, 0.2573]]}}, "values": {"formation_energy_eV_per_atom": -1.62, "energy_above_hull_meV_per_atom": 26, "cohesive_energy_eV_per_atom": 4.03, "band_gap_eV": 0.52, "gap_is_direct": false, "least_direct_gap_eV": 0.68, "density_g_per_cm3": 5.57, "volume_Å3_per_atom": 31.96, "magnetic_order": "antiferromagnetic", "kind_of_order_is_decided_in_this_method": true, "net_moment_μB_per_formula_unit": 0.0, "formation_energy_with_spin_orbit_eV_per_atom": -1.603, "band_gap_with_spin_orbit_eV": 0.62, "dimensions_of_bonding": 3, "is_polar": false, "nearest_neighbours_Å": {"Pu–Te": 3.12, "Ca–Te": 3.15, "Na–Te": 3.15}, "neighbours": {"Na": "6 Te (2 at 3.15 and 4 at 3.21 Å) [NaTe₆ octahedron]", "Ca1": "6 Te (2 at 3.18 and 4 at 3.20 Å) [CaTe₆ octahedron]", "Ca2": "6 Te (2 at 3.15 and 4 at 3.16 Å) [CaTe₆ octahedron]", "Pu": "6 Te (2 at 3.12 and 4 at 3.17 Å) [PuTe₆ octahedron]", "Te1": "3 Ca (1 at 3.15 and 2 at 3.20 Å), 1 Na at 3.15 Å and 2 Pu at 3.17 Å", "Te2": "1 Pu at 3.12 Å, 3 Ca (2 at 3.16 and 1 at 3.18 Å) and 2 Na at 3.21 Å"}, "lowest_mixture_of_other_formulas": [{"formula": "CaTe", "space_group": "Fm-3m", "share_of_atoms": 0.5, "formation_energy_eV_per_atom": -1.927, "structure_is_from": "the Materials Project"}, {"formula": "NaPuTe2", "space_group": "R-3m", "share_of_atoms": 0.5, "formation_energy_eV_per_atom": -1.364, "structure_is_from": "Alexandria"}], "energy_above_that_mixture_meV_per_atom": 26}, "notes_on_the_results": {"notes": ["Through its 6 Te, Na shares edges with 2 Na, 6 Ca and 4 Pu, and corners with 6 Ca. Through its 6 Te, Ca1 shares edges with 4 Na, 6 Ca and 2 Pu, and corners with 6 Pu. Through its 6 Te, Ca2 shares edges with 2 Na, 6 Ca and 4 Pu, and corners with 6 Na. Through its 6 Te, Pu shares edges with 4 Na, 6 Ca and 2 Pu, and corners with 6 Ca.", "Spin–orbit coupling changes the gap by at most a third, and on average narrows the direct gaps by under a third of the least one, so the bands are taken not to be inverted by it."]}, "run_times": {"relaxation_and_ground_state": ["The learned potential PET-OMat, first guess at the structure, which DFT may not use (8 atoms): 10 s on 4 vCPUs (AMD EPYC).", "r²SCAN+rVV10 single point, 4 runs (8 atoms, spin-polarised): from 2.7 min (80 k-points, light settings) to 3.5 min (36 k-points) on 4 vCPUs (Intel Xeon), summing to 12 min.", "r²SCAN+rVV10 single point, 12 runs (spin-polarised): from 23 s (16 atoms, 40 k-points, light settings) to 1.9 min (16 atoms, 80 k-points) on 16 vCPUs, summing to 12 min.", "r²SCAN+rVV10 relaxation (8 atoms, 80 k-points, spin-polarised, 4 steps): 2.0 min on 16 vCPUs (Intel Xeon).", "r²SCAN+rVV10 single point with band energies, 3 runs (16 atoms, spin-polarised): from 98 s (30 k-points, bands at 12 k-points) to 3.6 min (80 k-points, bands at 83 k-points) on 16 vCPUs (Intel Xeon), summing to 7.6 min.", "r²SCAN+rVV10+SOC single point with band energies, 2 runs (16 atoms, 30 k-points): 16 min (bands at 12 k-points) and 47 min (with a search for the band edges over many further k-points) on 16 vCPUs (Intel Xeon).", "Together these used 23 vCPU-hours."]}}